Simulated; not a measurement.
{"formula": "Ta4Mo", "space_group": "I4/mmm", "property": "Bader charges", "method": {"name": "r²SCAN, with Bader's analysis of the density", "program": "our DFT code", "known_error": "In our tests on over 100 crystals, our DFT code's and VASP's mean charges of an element differed by 0.01 e in the median, and by about 0.3 e at most, in perchlorates, where our DFT code's match a calculation with all the electrons."}, "notes": ["Sites are numbered by element in the order of the structure's list, and are given only where an element's atoms differ by 0.05 e or more.", "A Bader charge is not an oxidation state: in a salt it's usually smaller, and in an alloy it also counts how the atoms share the space.", "Our own script averages the atoms' charges, and gives any maximum of the density on a bond between two like atoms of a non-metal or metalloid to those atoms.", "Electrons between the atoms, as in an electride, count as an atom's unless the density has a maximum there.", "The values leave out spin–orbit coupling.", "The remaining notes are on the crystal's structure and ground state.", "Another structure of this formula, one from Alexandria in space group I4/m, lies 19 meV per atom below the crystal."], "structure": {"cell": {"a": 3.256, "c": 16.481}, "sites": [["Ta", "4e", 0, 0, 0.1993], ["Ta", "4e", 0, 0, 0.4047], ["Mo", "2a", 0, 0, 0]], "relaxed_in": "r²SCAN", "starting_structure": "a calculated one from the Alexandria database"}, "values": {"mean_charges_e": {"Ta": 0.15, "Mo": -0.58}, "charges_of_unlike_sites_e": {"Ta1": 0.0, "Ta2": 0.29}, "mean_basin_volumes_Å3": {"Ta": 17.3, "Mo": 18.0}}, "ground_state": {"method": "r²SCAN", "program": "our DFT code", "energy_above_hull_meV_per_atom": 20, "magnetic_order": "none"}, "run_times": {"this_property": ["Our DFT code, r²SCAN single point with Bader charges (5 atoms, 1,125 k-points): 26 s on 4 vCPUs (AMD EPYC)."]}}